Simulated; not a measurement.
{"formula": "CsFe2PdBr8", "space_group": "P1", "property": "band gap", "method": {"name": "HSE06, without phonons or spin–orbit coupling", "program": "dft", "known_error": "In our tests on 44 magnetic insulators of 3d metals, HSE06 missed the measured gap, mostly an edge of absorption, by 0.7 eV on average, and was usually too wide."}, "notes": ["The least direct gap is taken within one spin.", "HSE06's band edges were sought on its k-mesh, at points where the ground state's bands lie at or near their edges, and where its own levels pointed to a narrower gap. So a place that symmetry doesn't fix is usually taken from those bands, and is only rough.", "Coordinates of k are in the reciprocal axes of the conventional cell.", "The remaining notes are on the crystal's structure and ground state.", "r²SCAN+U+rVV10 can choose the wrong magnetic order, or give one to a crystal that really has none.", "With a U, an order of the d orbitals can distort a crystal far more than it really does."], "values": {"band_gap_eV": 1.43, "gap_type": "indirect, but nearly direct", "valence_top_at": "near k = (0.24, −0.25, 0.49)", "conduction_bottom_at": "zone-boundary point k = (0.5, 0.5, 0.5)", "least_direct_gap_eV": 1.46, "least_direct_gap_at": "near k = (0.31, −0.28, 0.49)", "sizes_of_the_largest_moments_within_atomic_spheres_μB": {"Fe": 3.88, "Pd": 1.09, "Br": 0.14}}, "structure": {"cell": {"a": 6.531, "b": 6.535, "c": 9.81, "alpha": 81.12, "beta": 80.89, "gamma": 68.87}, "sites": [["Cs", "1a", 0, 0, 0], ["Fe", "1a", 0.3771, 0.3779, 0.2901], ["Fe", "1a", 0.6017, 0.6012, 0.6913], ["Pd", "1a", 0.9981, 0.9971, 0.4917], ["Br", "1a", 0.2123, 0.709, 0.6905], ["Br", "1a", 0.2338, 0.2332, 0.5135], ["Br", "1a", 0.2854, 0.7847, 0.2994], ["Br", "1a", 0.3235, 0.3328, 0.0619], ["Br", "1a", 0.6762, 0.678, 0.8995], ["Br", "1a", 0.7092, 0.2118, 0.6913], ["Br", "1a", 0.7564, 0.7547, 0.4862], ["Br", "1a", 0.7835, 0.2836, 0.3009]], "relaxed_in": "r²SCAN+U+rVV10 (U = 2.5 eV on Fe)", "starting_structure": "a calculated one from the Alexandria database"}, "ground_state": {"method": "r²SCAN+U+rVV10", "program": "dft", "energy_above_hull_meV_per_atom": 98, "band_gap_eV": 0.72, "magnetic_order": "ferrimagnetic"}, "notes_on_the_results": {"notes": ["Both edges belong to the minority spin.", "The remaining notes are on the crystal's structure and ground state.", "The crystal's structure is within 0.1 Å of space group Cm.", "The crystal's relaxation began in space group C2/m with 12 atoms in the primitive cell, and didn't keep that symmetry."]}, "run_times": {"this_property": ["HSE06 single point with band energies (12 atoms, 24 k-points, bands at 7 k-points, spin-polarised): 3.9 min on 16 vCPUs (Intel Xeon)."]}}